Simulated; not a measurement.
{"formula": "SrAs2O6", "space_group": "P-31m", "property": "point defect", "of": {"defect": "interstitial O"}, "method": {"name": "HSE06 supercell at one k-point, with the atoms held where r²SCAN left them after a search in PBEsol, and corrected for its size", "program": "VASP 6.6.1, with our DFT code for the band gap and the permittivities, and pydefect 0.10.1 for the correction"}, "notes": ["Charges from +2 to −2 were calculated, in a supercell of 72 atoms whose images lie 9.7 Å apart. There, at one mean-value k-point, away from Γ, VASP relaxed 20 defect structures with PBEsol, and then, with r²SCAN, the best at each charge that the defect held. A relaxation stops, often at its first step in the second functional, once it is predicted to gain under 4 meV more in the first or 8 meV in the second, and that gain is counted. One that runs out of steps may have up to 50 meV left. The size correction (after Kumagai and Oba) uses a static permittivity of 6.9 to 11.0 by axis.", "Each charge's spin was chosen at a k-point that splits degenerate levels, and in PBEsol unless another came close there, so a higher one may be the true one. Only its likeliest places were calculated, so a lower one may have been missed. Only the nearest neighbours are listed, so longer bonds may be left out.", "The remaining notes are on the crystal's structure and ground state.", "The gap in r²SCAN is typically 20 to 30% too narrow, by our tests."], "caution": "Some of these results are doubtful; see the notes after them.", "structure": {"cell": {"a": 4.871, "c": 5.461}, "sites": [["Sr", "1a", 0, 0, 0], ["As", "2d", "1/3", "2/3", 0.5], ["O", "6k", 0.3829, 0, 0.31]], "relaxed_in": "r²SCAN", "starting_structure": "a calculated one from the Materials Project"}, "values": {"host_band_gap_eV": 5.59, "stable_charges": [2, 1, 0, -2], "transition_levels": [{"charges": "+2/+1", "above_valence_band_eV": 0.94, "below_conduction_band_eV": 4.65}, {"charges": "+1/0", "above_valence_band_eV": 1.82, "below_conduction_band_eV": 3.77}, {"charges": "0/-2", "above_valence_band_eV": 4.5, "below_conduction_band_eV": 1.09}]}, "ground_state": {"method": "r²SCAN", "program": "our DFT code", "energy_above_hull_meV_per_atom": 0, "magnetic_order": "none"}, "notes_on_the_results": {"notes": ["VASP then ran HSE06 on five of the defect's structures and on the perfect cell, with the atoms held. Those are the states that were stable in r²SCAN or might become so, and the hybrid hasn't tested any other charge. The valence-band top is the perfect cell's highest level, moved by r²SCAN's step from its k-point to the true top, and the gap of 5.6 eV is HSE06's by our DFT code.", "As the Fermi level rises through the gap, the defect's charge goes from +2 to +1, then 0, then −2. (+2/+1) lies 0.94 eV above the valence-band top and 4.65 eV below the conduction-band bottom. (+1/0) lies 1.82 eV above the valence-band top and 3.77 eV below the conduction-band bottom. (0/−2) lies 4.50 eV above the valence-band top and 1.09 eV below the conduction-band bottom. It takes more than one electron at once (negative U), and there the charge −1 lies 1.34 eV higher.", "Counting from the valence-band top, the study from r²SCAN's energies, in the same gap, has (+2/+1) at 1.07 eV; (+1/0) at 1.73 eV; (0/−2) at 4.36 eV.", "At a charge of −2, it has 2 As at 1.86 Å and 1 Sr at 2.60 Å, and one O atom has moved 1.3 Å away from it. At a charge of 0, it has 1 O at 1.48 Å. At a charge of +1, with one unpaired electron and 92% of the atoms' spin on two O, it has 1 O at 1.33 Å. At a charge of +2, with two unpaired electrons and 87% of the atoms' spin on two O, it has 1 O at 1.25 Å.", "At a charge of +2, HSE06 leaves a force of 2.2 eV/Å, net of any in the perfect cell, on an atom, so that state might gain up to some tenths of an eV by relaxing.", "HSE06 often makes so wide a gap too narrow, by a few tenths of an eV or, in the widest, by over 2 eV, so levels may lie further from one edge or both than is given, and one just inside the true gap may be missed.", "Another form of this crystal is 1 meV per atom lower, so this one may be unstable to a distortion that this supercell can't hold."], "on_the_method": {"known_error": "This sort of defect wasn't checked systematically, but donors' levels deeper than 0.1 eV were 0.3 eV from measured ones on average, and anion vacancies' 0.5 eV."}}, "run_times": {"this_property": ["Our DFT code, r²SCAN single point (9 atoms, 96 k-points): 3 s on 4 vCPUs (AMD EPYC 9R45).", "Our DFT code, HSE06 single point with band energies (9 atoms, 4×4×4 k-mesh, bands at 5 k-points): 32 s on 16 vCPUs (Intel Xeon).", "Our DFT code, r²SCAN single point with band energies (9 atoms, 6×6×6 k-mesh, bands at 4 k-points): 6 s on 4 vCPUs (Intel Xeon).", "Our DFT code, r²SCAN DFPT Γ-point phonons, permittivity and Born charges with their ground state (9 atoms, 96 k-points, further k-points of its own for the field's response): 12 s on 16 vCPUs (AMD EPYC).", "pydefect, finite-size charge corrections, 21 runs: 2 to 4 s each on 4 vCPUs, summing to 53 s.", "Its runs, timed or not, include those on the perfect crystal, and the semilocal search for the defect's structures."]}}